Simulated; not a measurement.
{"formula": "BaNiAs", "space_group": "P6_3/mmc", "property": "magnetocrystalline anisotropy and orbital moments", "method": {"name": "r²SCAN with spin–orbit coupling, in the projected form, by second variation, summed by tetrahedra", "program": "dft", "known_error": "On 20 ferromagnetic metals in our tests, given their measured structures and orders, it had the measured easy direction for 16 and the anisotropy constant within a factor of two for 10, but another order can reverse its sign. r²SCAN has no unique form for spins that can tilt. On 60 random magnets with small cells, in the DFT code but with smearing, older PAW data and coarser k-meshes, the spin–orbit part in its multicollinear form, which we trust less, differed from the projected form's by a median of 21%, and had the other sign for 6. In the projected form, second variation came within 10% of self-consistent runs for 56 of the 58 of those that had both."}, "notes": ["The anisotropy is for 0 K, and includes the dipolar energy. We haven't tested the orbital moments against measurements."], "caution": "Some of these results are doubtful; see the notes after them.", "structure": {"cell": {"a": 4.133, "c": 19.393}, "sites": [["Ba", "2a", 0, 0, 0], ["Ba", "2b", 0, 0, 0.25], ["Ni", "4f", "1/3", "2/3", 0.1244], ["As", "4f", "1/3", "2/3", 0.6253]], "relaxed_in": "r²SCAN", "starting_structure": "a calculated one from the Alexandria database"}, "values": {"anisotropy_constant_MJ_per_m3": 0.13, "anisotropy_energy_meV_per_magnetic_atom": 0.057, "easy_axis": "c", "direction_is_clear_of_the_k_point_error": false, "spin_magnetisation_T": 0.05, "orbital_moments_μB": {"spins along c": {"Ni": 0.037}, "spins along a": {"Ni": 0.028}}}, "ground_state": {"method": "r²SCAN", "program": "dft", "energy_above_hull_meV_per_atom": 77, "magnetic_order": "ferromagnetic"}, "notes_on_the_results": {"notes": ["Spin–orbit coupling is added to the collinear state by second variation. In r²SCAN the spin moments within atomic spheres are Ni 0.26, As 0.03 μB.", "The easy axis comes out as c. Spins at right angles to it, along a, cost 0.057 meV per magnetic atom more, so K = 0.128 MJ/m³, to within about 0.084 from the k-points and how they are summed. K is too near its error, so which direction is easier isn't settled.", "In meV per magnetic atom, the energy along a less that along c is made of +0.0258 from spin–orbit coupling in second variation with smearing, +0.0318 from removing the smearing and −0.0003 from the dipolar fields between the atoms (without a sample's shape). Half the change in each element's spin–orbit energy is Ba +0.0061, Ni +0.0296, As −0.0099. That splits what two elements cause together equally between them, and would add up to the first part if second order were exact. The shares leave out what removing the smearing adds, so they are at best a rough guide to which element causes the anisotropy.", "Orbital moments are means over a site's atoms, projected on orthogonalised (Löwdin) atomic orbitals, in second variation, and positive where parallel to the atom's spin.", "The anisotropy field 2|K|/M would be 6.0 T and the hardness 7.48, but no field, magnetic hardness or energy product is given as a value, since K's sign isn't settled.", "The dipolar part is summed over the spin density of the run without spin–orbit coupling. It leaves out each atom's field on itself, taking an atom to be all the points that lie nearest to it.", "In its projected form, r²SCAN sees the spin density only along the direction that is being tested, so a tilt of the spins away from that direction has no exchange field.", "The moments in this calculation differ from the ground state's by up to 0.11 μB, so it may be in another electronic state, with another anisotropy.", "The finest k-mesh has 4,374 points. The directions' energies are summed on it by tetrahedra, which have no smearing but converge more slowly with the k-mesh. The density, the spin and orbital moments and the elements' shares have a Gaussian smearing of 0.1 eV. The PAW data and the cutoff, of 528 eV, are the defaults of the DFT code.", "The remaining notes are on the crystal's structure and ground state.", "Another structure of this formula, one built by analogy with a form of BaPtAs, in space group P2_13, lies 32 meV per atom below the crystal.", "DFT often gives a metal weak moments that the real one lacks, so this one's may not be real."]}, "run_times": {"this_property": ["r²SCAN single point (12 atoms, 162 k-points, spin-polarised): 40 s on 4 vCPUs (Intel Xeon).", "NumPy and SciPy, dipolar sum over the spin density: 12 s on 4 vCPUs (Intel Xeon).", "r²SCAN single point with force-theorem magnetic anisotropy, continued from the converged state, 3 runs (12 atoms, 162 k-points, spin-polarised): from 1.9 min to 13 min (4,374-point k-mesh for the non-self-consistent bands) on 4 vCPUs (Intel Xeon), summing to 21 min.", "Together these used 86 vCPU-minutes."]}}